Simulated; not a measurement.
{"formula": "GaP", "space_group": "F-43m", "property": "point defect", "of": {"defect": "Ga on P's site"}, "method": {"name": "HSE06 supercell at one k-point, with the atoms relaxed from where r²SCAN left them after a search in PBEsol, and corrected for its size, with r²SCAN's changes of energy in a larger supercell of 128 atoms", "program": "VASP 6.6.1, with our DFT code for the band gap and the permittivities, and pydefect 0.10.1 for the correction", "known_error": "This sort of defect wasn't checked systematically, but donors' levels deeper than 0.1 eV were 0.3 eV from measured ones on average, and anion vacancies' 0.5 eV; those tests had no larger supercell and no relaxation in the hybrid."}, "notes": ["Only the nearest neighbours are listed, so longer bonds may be left out.", "The remaining notes are on the crystal's structure and ground state.", "The gap in r²SCAN is typically 20 to 30% too narrow, by our tests."], "caution": "Some of these results are doubtful; see the notes after them.", "values": {"host_band_gap_eV": 2.27, "stable_charges": [2, 1, 0, -1, -2], "transition_levels": [{"charges": "+2/+1", "above_valence_band_eV": 0.2, "below_conduction_band_eV": 2.07}, {"charges": "+1/0", "above_valence_band_eV": 0.53, "below_conduction_band_eV": 1.73}, {"charges": "0/-1", "above_valence_band_eV": 0.94, "below_conduction_band_eV": 1.32}, {"charges": "-1/-2", "above_valence_band_eV": 1.43, "below_conduction_band_eV": 0.83}], "capture_of_a_carrier": {"charge_before": 0, "captures": "electron", "zero_phonon_line_eV": 1.32, "relaxation_energy_eV": 0.35, "mean_phonon_energy_meV": 30, "huang_rhys_factor": 11.7, "classical_barrier_to_nonradiative_capture_eV": 0.68, "emission_peak_if_radiative_eV": 0.97, "emission_width_at_300_K_eV": 0.33}}, "structure": {"cell": {"a": 5.452}, "sites": [["Ga", "4a", 0, 0, 0], ["P", "4c", 0.25, 0.25, 0.25]], "relaxed_in": "r²SCAN", "starting_structure": "a measured one from the Crystallography Open Database"}, "ground_state": {"method": "r²SCAN", "program": "our DFT code", "energy_above_hull_meV_per_atom": 0, "magnetic_order": "none"}, "notes_on_the_results": {"notes": ["Charges from +2 to −2 were calculated, in a supercell of 54 atoms whose images lie 11.6 Å apart. There, at one mean-value k-point, away from Γ, VASP relaxed 14 defect structures with PBEsol, and then, with r²SCAN, the best at each charge that the defect held. A relaxation stops, often at its first step in the second functional, once it is predicted to gain under 4 meV more in the first or 8 meV in the second, and that gain is counted. One that runs out of steps may have up to 50 meV left. The size correction (after Kumagai and Oba) uses a static permittivity of 11.4.", "VASP then relaxed the perfect cell and five of the defect's structures in HSE06, on the same lattice. The perfect cell's atoms hardly moved. The valence-band top is the perfect cell's highest level, moved by r²SCAN's step from its k-point to the true top, and the gap of 2.3 eV is HSE06's by our DFT code.", "With r²SCAN, VASP also relaxed the states that are stable or nearly so in a larger supercell, of 128 atoms whose images lie 15.4 Å apart, and corrected them likewise. That changed their energies by +0.26 eV at +2, +0.26 eV at +1, +0.22 eV at 0, +0.09 eV at −1 and −0.07 eV at −2. HSE06 wasn't run in that cell, and its energies at those charges are given the same changes. A still larger cell might move a level by up to as much again, either way.", "As the Fermi level rises through the gap, the defect's charge goes from +2 to +1, then 0, then −1, then −2. (+2/+1) lies 0.20 eV above the valence-band top and 2.07 eV below the conduction-band bottom. (+1/0) lies 0.53 eV above the valence-band top and 1.73 eV below the conduction-band bottom. (0/−1) lies 0.94 eV above the valence-band top and 1.32 eV below the conduction-band bottom. (−1/−2) lies 1.43 eV above the valence-band top and 0.83 eV below the conduction-band bottom.", "Counting from the valence-band top, the study from r²SCAN's energies, in the same gap, has (+2/+1) at 0.06 eV; (+1/0) at 0.46 eV; (0/−1) at 0.86 eV; (−1/−2) at 1.40 eV.", "At a charge of −2, it has 4 Ga at 2.32 Å, where P had 4 Ga at 2.36 Å. At a charge of −1, with one unpaired electron and 60% of the atoms' spin on three Ga, it has 4 Ga at 2.34 to 2.44 Å, where P had 4 Ga at 2.36 Å. At a charge of 0, it has 4 Ga at 2.35 to 2.58 Å, where P had 4 Ga at 2.36 Å. At a charge of +1, with one unpaired electron, it has 4 Ga at 2.38 to 2.72 Å, where P had 4 Ga at 2.36 Å. At a charge of +2, it has 2 Ga at 2.41 to 2.46 Å, where P had 4 Ga at 2.36 Å, and lies 0.3 Å off the site.", "The defect's own relaxation in HSE06 gained 0.04 eV at +2, 0.03 eV at +1, 0.03 eV at 0, 0.02 eV at −1 and 0.00 eV at −2.", "At a charge of 0 the defect can capture an electron from the conduction-band bottom, which frees 1.32 eV. The atoms then move, by 2.3 amu^½ Å in mass-weighted distance, and give 0.35 eV to phonons, so the emission peaks at 0.97 eV. Of that relaxation, 0.05 eV is the correction for the cell's size, mostly for the ions' polarisation beyond it. The motion and its forces are only those within the cell. By the forces that set off that motion, the phonons' mean energy is 30 meV, and so the Huang–Rhys factor is 12. That makes the band 0.24 eV wide at half its height in the cold, and 0.33 eV at 300 K. The two states' parabolas cross 0.68 eV up, which is the classical barrier to capture without light. Any error in HSE06's gap passes into these energies. Stiff modes rule the phonons' mean energy, so the Huang–Rhys factor is a lower bound. In our one test, HSE06 put the emission of C in GaN 0.6 eV too low.", "That near the valence-band top, and at so high a charge, (+2/+1) may not lie in the gap at all, given the error of the correction for the cell's size."]}, "run_times": {"this_property": ["Our DFT code, r²SCAN single point (2 atoms, 6×6×6 k-mesh): 5 s on 4 vCPUs (Intel Xeon).", "Our DFT code, HSE06 single point with band energies (2 atoms, 6×6×6 k-mesh, bands at 2 k-points): 8 s on 16 vCPUs (AMD EPYC).", "Our DFT code, r²SCAN single point with band energies (2 atoms, 432 k-points, bands at 4 k-points): 2 s on 4 vCPUs (AMD EPYC 9R45).", "Our DFT code, r²SCAN DFPT Γ-point phonons, permittivity and Born charges with their ground state (2 atoms, 7×7×7 k-mesh, 12×12×12 k-mesh for the density and further k-points of its own for the field's response): 9 s on 4 vCPUs (Intel Xeon 6975P-C).", "pydefect, finite-size charge corrections, 30 runs: 1 to 4 s each on 4 vCPUs, summing to 70 s.", "Its runs, timed or not, include those on the perfect crystal, and the semilocal search for the defect's structures."]}}